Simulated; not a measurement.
{"step": "Al(CH3)3* + MoOCl4* → Al(CH3)3Cl* + MoOCl3*", "face": "Mo(111)", "about": "Part of a network of reactions for the thermal atomic layer deposition of Mo on itself. The slab was cut from the crystal at rev-vdW-DF2's lattice (a = 3.149 Å), and is 9.7 Å thick, with its lowest 50% of atoms held. In rev-vdW-DF2 its surface energy is 8% above that of the lowest face that was tried, (110). In rev-vdW-DF2's tests of this slab with Cl, CO and an adatom, a finer k-mesh than the energies' moved an energy of adsorption by up to 0.03 eV (1.5%), a wider cell (where the site was the same) by 0.010 eV (0.6%), and more held layers by 0.06 eV (3.7%), where the percentages are of those energies' mean size.", "method": "Plane-wave PAW DFT in our DFT code. rev-vdW-DF2 made the structures and vibrations, from starts that learned potentials proposed, and r²SCAN+rVV10, optB88-vdW and RPBE are single points on those structures. optB88-vdW is close kin to rev-vdW-DF2, so their agreement shows little, and RPBE has no dispersion, so it binds large fragments too weakly. A star marks what is adsorbed. Each fragment is alone in its cell on a clean face, where a film that grows is crowded and rough. Energies are electronic, with no zero-point energy unless they say so. The slab is Mo84, with its lowest 42 atoms held, in a cell of 1.20 nm² by 27.5 Å, with a dipole correction. Its k-mesh is 2×2 shifted for structures and 3×3 shifted for energies, which are extrapolated from a Gaussian smearing of 0.2 eV. Each energy had a search for lower electronic states. rev-vdW-DF2's also tested for a magnet, and the other methods have spin only where it found one. Reactants and products are each at their lowest found, and apart, from runs that aren't among those timed here. For a metal complex that any cycle doses, a whole silane, H2, O2, O3 and N2O, that is only among the forms in which it lands from the gas.", "search": "The learned potential PET-MAD began 36 scans and 80 guesses with the bonds half made, and refined the lowest.", "known_errors": ["Against 9 binding energies of H, O and small molecules on Ru, Rh and Ir, derived from measurements, the mean absolute error was 0.33 eV (29% of the mean size) in rev-vdW-DF2, 0.49 (43%) in r²SCAN+rVV10, 0.33 (29%) in optB88-vdW and 0.29 (25%) in RPBE. In rev-vdW-DF2, all of them were too strong. RPBE's error is mostly that of NH₃ and two alkanes, which it binds too weakly or not at all. In rev-vdW-DF2, 7 differences between them of over 0.2 eV (0.61 on average) were 25% off, and 100% had the right sign. So rev-vdW-DF2 missed our pass mark (0.2 eV and 25%, with differences under 50% off and 85% right in sign). Trends between faces are barely tested. No measured case had a halogen, a precursor or a large ligand, or was on Mo or a compound.", "In all 26 whole reactions that were checked against tabulated enthalpies (of metal halides, carbonyls and RuO₄), all four methods put the way from the gaseous precursor to the film too far uphill, by a mean 1.6 to 1.9 eV a molecule (47% to 57% of the mean size). Their spread doesn't show this error, and how it's shared among the steps is unknown.", "A random 162 steps were searched again on PET-MAD alone, about three times as hard and from another seed. In rev-vdW-DF2 its top was over 0.1 eV lower (about 14% of a typical barrier) in 24, and that much higher in 11. Only 10 of the lower ones were converged saddles that lead to the products, and those were at most 0.5 eV lower.", "As a test of the program alone, VASP made r²SCAN+rVV10 single points on the same structures for 1099 steps of smaller fragments without spin. Its barriers differed from our DFT code's by a mean 0.004 eV (0.6% of their mean size), and by at most 0.03."], "outcome": "Its barrier is unknown, which doesn't show that the step is slow. The search with the potential found no path from these reactants to these products.", "notes": ["MoOCl4* has no energy, as it relaxed to MoOCl* + 3 Cl*.", "MoOCl3* has no energy, as it relaxed to MoOCl* + 2 Cl*."], "run_times": ["a search for a fragment's poses with the learned potential PET-MAD (121 atoms): 1,332 s on 16 vCPUs (AMD EPYC).", "a search for a step's saddles with the learned potential PET-MAD (127 atoms): 2,038 s on 16 vCPUs (Intel Xeon)."]}